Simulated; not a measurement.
{"formula": "MgZn2F6", "space_group": "P4_2/mnm", "property": "Seebeck coefficient against doping and temperature", "of": {"carriers": "holes"}, "method": {"name": "Boltzmann equation at a constant relaxation time, on r²SCAN's bands with spin–orbit coupling", "program": "The DFT code and BoltzTraP2 26.3.1", "known_error": "In our only tests with gaps over 1 eV in r²SCAN, on three oxides and TiCoSb, whose gaps reach 2.2 eV, it fell short of all 14 measured coefficients, typically by a third. Our checks add no k-points between the lines that a note describes, so a value can occasionally be off by several times what they show, above all where many bands cross near an edge, as in a supercell."}, "notes": ["Each mass is that of one parabolic band with as many holes and the same conductivity or Seebeck coefficient.", "The values without an axis are for grains of all orientations side by side.", "While one sign of carrier conducts, the coefficient depends on how the relaxation time changes with energy, and not on its length. The second set of values has scattering in proportion to the density of states, which in doped crystals missed measurements by more, nearly always falling short, and sometimes had the wrong sign.", "Doping only moves the Fermi level in the static crystal's bands, which is crude at 10²¹ per cm³. Phonon drag and polarons are left out, and whether the crystal can be so doped or so heated isn't calculated.", "The remaining notes are on the crystal's structure and ground state.", "The gap of a halide in r²SCAN is typically 25 to 35% too narrow, by our tests."], "caution": "Some of these results are doubtful; see the notes after them.", "values": {"net_doping_per_cm3": [1e+18, 1e+19, 1e+20, 1e+21], "seebeck_coefficient_microvolt_per_K": {"300 K": [780, 582, 383, 186], "600 K": [839, 641, 442, 245], "900 K": [871, 673, 474, 276]}, "seebeck_coefficient_with_scattering_by_density_of_states_microvolt_per_K": {"300 K": [766, 568, 369, 171], "600 K": [823, 625, 426, 229], "900 K": [862, 663, 465, 267]}, "seebeck_coefficient_by_axis_microvolt_per_K": {"a": {"300 K": [786, 587, 389, 193], "600 K": [847, 649, 450, 253], "900 K": [878, 680, 481, 283]}, "c": {"300 K": [760, 562, 363, 162], "600 K": [804, 605, 406, 206], "900 K": [832, 633, 434, 235]}}, "conductivity_over_relaxation_time_1e18_per_ohm_m_s": {"300 K": [0.0084, 0.084, 0.84, 8.1], "600 K": [0.0068, 0.068, 0.68, 6.5], "900 K": [0.0057, 0.057, 0.57, 5.5]}, "conductivity_over_relaxation_time_by_axis_1e18_per_ohm_m_s": {"a": {"300 K": [0.0097, 0.097, 0.97, 9.4], "600 K": [0.0083, 0.083, 0.83, 8.1], "900 K": [0.0072, 0.072, 0.72, 7.0]}, "c": {"300 K": [0.0058, 0.058, 0.58, 5.3], "600 K": [0.0038, 0.038, 0.37, 3.4], "900 K": [0.0026, 0.026, 0.26, 2.4]}}, "fermi_level_below_the_valence_band_top_eV": {"300 K": [-0.18, -0.12, -0.06, 0.01], "600 K": [-0.41, -0.29, -0.17, -0.04], "900 K": [-0.65, -0.47, -0.29, -0.11]}, "conductivity_mass_in_electron_masses": {"300 K": [3.4, 3.4, 3.4, 3.5], "600 K": [4.1, 4.1, 4.2, 4.3], "900 K": [5.0, 5.0, 5.0, 5.1]}, "seebeck_mass_in_electron_masses": {"300 K": [9.2, 9.2, 9.1, 8.5], "600 K": [7.3, 7.3, 7.2, 7.0], "900 K": [6.2, 6.2, 6.2, 6.0]}, "highest_power_factor_over_relaxation_time_1e10_W_per_m_K2_s": {"300 K": 28, "600 K": 39, "900 K": 42}, "doping_at_that_power_factor_per_cm3": {"300 K": 1e+21, "600 K": 1e+21, "900 K": 1e+21}, "seebeck_coefficient_at_that_power_factor_microvolt_per_K": {"300 K": 186, "600 K": 245, "900 K": 276}, "gap_of_these_bands_eV": 5.17}, "structure": {"cell": {"a": 4.677, "c": 9.3}, "sites": [["Mg", "2a", 0, 0, 0], ["Zn", "4e", 0, 0, 0.3336], ["F", "4f", 0.2996, 0.2996, 0], ["F", "8j", 0.3046, 0.3046, 0.3365]], "relaxed_in": "r²SCAN", "starting_structure": "a calculated one from the Alexandria database"}, "ground_state": {"method": "r²SCAN", "program": "dft", "energy_above_hull_meV_per_atom": 2, "magnetic_order": "none"}, "notes_on_the_results": {"notes": ["The bands have a gap of 5.17 eV, against a gap of 5.18 eV without spin–orbit coupling.", "Within 0.3 eV of their top, the valence bands have maxima at a point near k = (0.35, 0.13, 0) (one valley), at a point near k = (0.38, 0, 0.5) (4 valleys, 0.09 eV lower) and at R (2 valleys, shared by 2 bands, 0.15 eV lower). Here k is in the reciprocal axes of the conventional cell. Valleys with a barrier of under 15 meV between them count as one. Where two bands cross, the interpolation can make the crossing look like a valley.", "The sums count the calculated bands' states within 1.2 eV of the band edges, with BoltzTraP2's limit on the Fermi function's argument (fd._FD_XMAX) set to 60. For the second set, our script finds the mean squared velocity at each energy in bins of 0.005 meV, on up to eight randomly shifted k-meshes.", "BoltzTraP2 interpolated the bands from 396 k-points that symmetry leaves distinct, and misses further points near the edges by about 2 meV. The crystal's lattice planes lie up to 9.3 Å apart, so each k-point near a band edge was put on a line of 12 across the zone, at right angles to those planes. As a check, the sums were repeated with lines of half as many, and with a Fourier series that is smoother from one line to the next, each time with other random shifts. That changes the given tables of Seebeck coefficients and conductivities by 1% or less, with a coefficient's size taken as at least 86 μV/K and at most 500.", "The highest power factor is sought among the dopings of 10¹⁷ to 10²¹ per cm³ that give the coefficient the carriers' own sign, and leave the Fermi level within 0.5 eV of the gap. At 300, 600 and 900 K it is still rising at one of those limits."]}, "run_times": {"this_property": ["r²SCAN+SOC single point with band energies, 3 runs (18 atoms, 75 k-points): from 13 s (bands at 30 k-points) to 32 s (bands at 138 k-points) on 16 vCPUs, summing to 74 s.", "r²SCAN+SOC single point with band energies (18 atoms, 75 k-points, bands at 232 k-points): 63 s on 16 vCPUs (Intel Xeon).", "BoltzTraP2, band interpolation and Boltzmann transport, 3 runs (18 atoms, 12 bands): from 20 s (396 irreducible k-points) to 23 s (266 irreducible k-points) on 4 vCPUs (AMD EPYC), summing to 65 s.", "BoltzTraP2, band interpolation and search for valleys (18 atoms, 12 bands, 170 irreducible k-points): 3 s on 4 vCPUs (Intel Xeon).", "Together these used 41 vCPU-minutes."]}}